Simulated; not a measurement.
{"defect": "Al in place of Ti", "place": "in the electrode's outer plane at interface 1", "stack": "orthorhombic Hf₀.₅Zr₀.₅O₂ between TiN(111) electrodes with 5.6 more O per nm²", "series": ["The electrode's outermost Ti site at interface 1, in a stack of orthorhombic Hf₀.₅Zr₀.₅O₂ between TiN(111) electrodes with 5.6 more O per nm², by what takes it", "Al in place of Ti, in a stack of orthorhombic Hf₀.₅Zr₀.₅O₂ between TiN(111) electrodes with 5.6 more O per nm², by its depth"], "model": "The clean cell has 374 atoms and an area of 160 Å², with sides of 15.2 and 10.5 Å. It repeats the electrode and the oxide with no vacuum, so it's a shorted capacitor with two interfaces, whose outer planes of metal are 18.1 Å apart. The electrode is 7 atomic planes of rock-salt TiN(111), ending in Ti. It's strained by +1.6% and +1.3% in the plane, to fit the oxide, which has r²SCAN's lattice. The oxide has 9 O atoms beyond its formula for each interface. Its interior is polarised across the layers, from interface 2 towards interface 1, and its planes of Hf and Zr alternate. From interface 1 to 2, its planes of 12 cations have 20, 24, 25, 24, 24, 24 and 21 O atoms before, between and after them. The oxide's first layer at interface 1 is polarised the other way, which makes a head-to-head wall about 5 Å in, with an extra O atom. The learned potential PET-MAD annealed its faces from 2200 K, with springs that kept the electrode whole and the layers from mixing. r²SCAN took the lowest of 3 such stacks, tried 14 local disturbances on it (none of the last round lowered it by over 0.06 eV), and relaxed its atoms and period. It is one model, and a real interface has many structures. The Zr atoms at the head-to-head wall can trap electrons, which then count in the charge state of a defect beside them.", "method": "Plane-wave PAW DFT, with waves that fade out about a cutoff of 510 eV and end at 561, a shifted 2×2×1 k-mesh and 0.2 eV of Gaussian smearing, extrapolated to none. The meta-GGA r²SCAN relaxed all the atoms. The screened hybrid HSE06, the meta-GGA LAK and the GGA PBEsol are single points on its structures. Each functional's last run had a search for lower electronic states, and a free spin unless a note says otherwise. A hybrid gives the oxide the widest gap of these, and is the least suited to the metal. The learned potential PET-MAD relaxed 11 starts at this site. r²SCAN relaxed 2 of the resulting forms. Before r²SCAN's lowest form was chosen, another learned potential relaxed 64 distortions of the best so far, which gave no new form to try. The lattice is the clean stack's. Every formation energy includes r²SCAN's step to a 4×4×1 mesh, which is −0.02 eV. The oxide's band edges are its bulk's in the same functional, lined up by the potential at its inner atoms. The cell is neutral, so any charge on the defect comes from the electrodes, whose Fermi level sets it. Every value is for this cell's 6.3 × 10¹³ defects per cm², with no correction to a lone defect. Inside the oxide that density favours smaller charges, lowers a positive defect's levels and raises a negative one's. No value has vibrations or temperature.", "known_errors": "Against 10 measured barriers for electrons, in stacks with stoichiometric interfaces, HSE06 was 1.34 eV off on average (42% of their size), mostly too low. That failed our check, as it did no better between like cases than predicting no change. Against 8 measured barriers for electrons, in stacks with oxidised interfaces, HSE06 was 0.80 eV off on average (25% of their size), mostly too low. That failed our check, as it did no better between like cases than predicting no change. A defect's shift of the barrier had the measured sign in 9 of 9 cases in HSE06, as a median over sites, though 7 of those medians were under 0.1 eV. No formation energy or size of a shift was checked. Where this model's barriers differ from a real gate's, a defect inside the oxide can take another charge there, and its energy differs by about its charge times that. In r²SCAN, doubling the cell's area (at one k-point) lowered the formation energies of charged defects inside the oxide by 0.07 to 0.21 eV in HfO₂ (four cases, averaging 3.5% of their mean size) and by 0.4 to 0.5 eV in SiO₂ (three, 23%). It moved two in amorphous Al₂O₃ by −0.1 and +0.7 eV, the second of which had rebuilt the small cell's glass, and two at an interface by up to 0.06 eV. A harder search, from other random starts, agreed within 0.02 eV in 22 of 23 sampled cases, and lowered one O vacancy in a glass by 1.4 eV (23%). Both used only PET-MAD. Further starts from another learned potential lowered 5 of 50 cases by over 0.1 eV, by a median of 0.4 eV (19%) and up to 4.8, and the method says whether this case had those. No search annealed, so a lower form can still be missed, above all in a glass.", "notes": ["In LAK, r²SCAN and PBEsol the oxide's inner atoms hold a little charge at the Fermi level, in the tails of the electrode's states or in states of their own.", "The clean oxide has filled states of its own in its gap, 1.1 eV under the Fermi level in r²SCAN.", "With a free spin HSE06 makes a false magnet of this electrode (0.19 μB on its average atom), so its values here have no spin."], "conventions": "A formation energy exchanges atoms with fcc Al and hcp Ti. A solid element has its r²SCAN structure and no spin, and a hybrid's energy for a metal is a doubtful zero. Edges and peaks count from the Fermi level, and the near atoms' places from the defect, with z rising through the oxide from interface 1 to 2. The barrier runs from the Fermi level to the oxide's conduction edge. The bands' shift fades towards a far electrode because the two are shorted. The barrier's shift follows that of the bands back to the nearer interface, and a positive one raises the electrode's effective work function.", "the_site_in_the_clean_stack_in_r²SCAN": [{"atom": "Ti121", "bonds_angstrom": ["N 2.06", "N 2.07", "N 2.08", "O 2.17", "O 2.17", "O 2.29"], "bader_charge": 1.76}], "formation_energy_eV": {"HSE06": 1.29, "LAK": 1.24, "r²SCAN": 1.3, "PBEsol": 1.42}, "electron_barrier_of_the_clean_interface_eV": {"HSE06": 0.32, "LAK": 0.12, "r²SCAN": 0.15, "PBEsol": 0.09}, "shift_of_that_barrier_eV": {"HSE06": -0.05, "LAK": -0.03, "r²SCAN": -0.04, "PBEsol": -0.02}, "agreement_of_the_functionals": {"formation_energy": "the same sign in all, with a spread of 0.18 eV, or 14% of its mean size", "shift_of_the_barrier": "within 0.02 eV of zero in some, with a spread of 0.03 eV"}, "relaxed_structure": {"r²SCAN": {"bonds_angstrom": {"Al375": {"O363": 1.93, "O143": 1.94, "N104": 2.0, "N120": 2.03, "N101": 2.04, "O142": 2.14}}, "largest_move_of_a_host_atom_angstrom": {"within 5 Å": 0.17, "beyond": 0.04}, "near_atoms_angstrom": {"Al375": [0.0, 0.0, 0.0], "O363": [1.35, 0.84, 1.08], "O143": [-1.28, 0.77, 1.23], "N104": [1.41, -0.84, -1.13], "N120": [-1.46, -0.85, -1.13], "N101": [-0.02, 1.68, -1.15], "O142": [-0.16, -1.71, 1.28], "Ti83": [1.49, 0.87, -2.4], "Ti99": [-1.53, 0.86, -2.42], "Ti82": [-0.03, -1.78, -2.42], "Ti125": [3.02, 0.0, -0.14], "Ti122": [1.52, 2.66, -0.14], "Ti124": [1.57, -2.64, -0.14], "Ti140": [-1.55, -2.66, -0.13], "Ti138": [-1.53, 2.67, -0.15], "Ti137": [-3.11, -0.02, -0.15], "Hf156": [0.34, 1.85, 2.62]}}}, "electrons": {"HSE06": {"oxide_edges_nearest_the_defect_in_the_clean_stack_eV": {"valence": -5.24, "conduction": 0.32}, "bader_charges": {"Al375": 2.55, "O363": -1.52, "O143": -1.54, "N104": -2.01, "N120": -2.0, "N101": -2.01, "O142": -1.51}, "their_changes_from_the_clean_stack": {"O363": -0.08, "O143": -0.08, "N104": -0.08, "N120": -0.06, "N101": -0.07, "O142": -0.05}, "shift_of_the_oxide's_bands_eV_by_distance_from_that_interface": {"4 Å": -0.03, "6 Å": -0.04, "9 Å": -0.03, "12 Å": -0.02, "14 Å": -0.02}}, "LAK": {"oxide_edges_nearest_the_defect_in_the_clean_stack_eV": {"valence": -4.46, "conduction": 0.12}, "bader_charges": {"Al375": 2.56, "O363": -1.52, "O143": -1.54, "N104": -2.04, "N120": -2.03, "N101": -2.04, "O142": -1.51}, "their_changes_from_the_clean_stack": {"O363": -0.09, "O143": -0.08, "N104": -0.07, "N120": -0.05, "N101": -0.06, "O142": -0.05}, "spin_on_the_near_atoms_muB": 0.0, "shift_of_the_oxide's_bands_eV_by_distance_from_that_interface": {"4 Å": -0.02, "6 Å": -0.03, "9 Å": -0.02, "12 Å": -0.02, "14 Å": -0.01}}, "r²SCAN": {"oxide_edges_nearest_the_defect_in_the_clean_stack_eV": {"valence": -4.3, "conduction": 0.15}, "bader_charges": {"Al375": 2.56, "O363": -1.5, "O143": -1.52, "N104": -1.98, "N120": -1.97, "N101": -1.98, "O142": -1.5}, "their_changes_from_the_clean_stack": {"O363": -0.09, "O143": -0.09, "N104": -0.09, "N120": -0.07, "N101": -0.08, "O142": -0.06}, "spin_on_the_near_atoms_muB": 0.0, "shift_of_the_oxide's_bands_eV_by_distance_from_that_interface": {"4 Å": -0.02, "6 Å": -0.03, "9 Å": -0.02, "12 Å": -0.02, "14 Å": -0.01}}, "PBEsol": {"oxide_edges_nearest_the_defect_in_the_clean_stack_eV": {"valence": -3.78, "conduction": 0.09}, "bader_charges": {"Al375": 2.5, "O363": -1.45, "O143": -1.47, "N104": -1.89, "N120": -1.88, "N101": -1.88, "O142": -1.44}, "their_changes_from_the_clean_stack": {"O363": -0.1, "O143": -0.09, "N104": -0.1, "N120": -0.08, "N101": -0.09, "O142": -0.06}, "spin_on_the_near_atoms_muB": 0.0, "shift_of_the_oxide's_bands_eV_by_distance_from_that_interface": {"4 Å": -0.02, "6 Å": -0.02, "9 Å": -0.01, "12 Å": -0.01, "14 Å": -0.01}}}, "run_times": ["search of the defect's forms with the learned potential PET-MAD (374 atoms): 290 s on 16 vCPUs (AMD EPYC).", "relaxation with r²SCAN, 3 runs (374 atoms): 123 to 363 s each on 32 vCPUs (AMD EPYC).", "single point with r²SCAN, 4 runs (374 atoms): 703 to 2,200 s each on 32 vCPUs (AMD EPYC, Intel Xeon).", "relaxations with a learned potential, and not DFT (374 atoms): 18 s on one shared H100.", "single point with HSE06, 3 runs (374 atoms): 141 to 2,319 s each on one H200.", "single point with LAK, 2 runs (374 atoms): 1,137 to 3,343 s each on 32 vCPUs (AMD EPYC, Intel Xeon).", "single point with PBEsol, 2 runs (374 atoms): 508 to 629 s each on 32 vCPUs (AMD EPYC)."]}